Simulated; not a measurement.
{"formula": "ScMnCu4Zn2", "space_group": "P4/mmm", "property": "Bader charges", "method": {"name": "r²SCAN, with Bader's analysis of the density", "program": "our DFT code", "known_error": "In our tests on over 100 crystals, our DFT code's and VASP's mean charges of an element differed by 0.01 e in the median, and by about 0.3 e at most, in perchlorates, where our DFT code's match a calculation with all the electrons."}, "notes": ["Sites are numbered by element in the order of the structure's list, and are given only where an element's atoms differ by 0.05 e or more.", "A Bader charge is not an oxidation state: in a salt it's usually smaller, and in an alloy it also counts how the atoms share the space.", "Our own script averages the atoms' charges, and gives any maximum of the density on a bond between two like atoms of a non-metal or metalloid to those atoms.", "Electrons between the atoms, as in an electride, count as an atom's unless the density has a maximum there.", "The remaining notes are on the crystal's structure and ground state.", "r²SCAN can give a metal moments that are too large, or that the real one lacks, and can choose the wrong order."], "structure": {"cell": {"a": 4.272, "c": 5.969}, "sites": [["Sc", "1a", 0, 0, 0], ["Mn", "1d", 0.5, 0.5, 0.5], ["Cu", "4i", 0, 0.5, 0.2665], ["Zn", "1b", 0, 0, 0.5], ["Zn", "1c", 0.5, 0.5, 0]], "relaxed_in": "r²SCAN", "starting_structure": "a calculated one from the Open Quantum Materials Database"}, "values": {"mean_charges_e": {"Sc": 1.54, "Mn": 0.68, "Cu": -0.52, "Zn": -0.07}, "charges_of_unlike_sites_e": {"Zn1": -0.03, "Zn2": -0.1}, "mean_basin_volumes_Å3": {"Sc": 10.3, "Mn": 11.7, "Cu": 14.8, "Zn": 13.9}}, "ground_state": {"method": "r²SCAN", "program": "our DFT code", "energy_above_hull_meV_per_atom": 72, "magnetic_order": "antiferromagnetic"}, "run_times": {"this_property": ["Our DFT code, r²SCAN single point with Bader charges (16 atoms, 384 k-points, spin-polarised): 48 s on 16 vCPUs (Intel Xeon)."]}}